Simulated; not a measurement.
{"formula": "LiMn2(PO4)2", "space_group": "P2_1", "property": "relaxed structure and formation energy", "method": {"name": "r²SCAN+U (U = 1.7 eV on Mn)", "program": "dft", "known_error": "On oxides and halides with a U in our tests, it missed measured formation enthalpies by 0.03 eV per atom and volumes by 1% on average. Its competing phases and elements may have used any of our builds. Put on one zero, their energies agreed within 0.13 meV per atom in nine of ten, but about one magnetic run in fifty ended in another state."}, "notes": ["The hull is built from a list of measured and predicted phases of these elements, in the same method. Most of those were relaxed by a learned potential and then loosely by DFT, which in a few left the potential's cell as it was.", "The energies of the metals with a U, and of O₂, F₂ and Cl₂, each have a shift that is fitted to measured formation enthalpies.", "A label such as Mn1 counts that element's sites, in the structure's order.", "The formation energy is relative to bcc Li, Mn's fitted energy, black P (measured enthalpies usually start from red P or else from white P, which lies higher) and O₂'s fitted energy.", "Its gap is called direct or indirect in the zone of the magnetic cell, which is twice as large as the crystal's primitive cell and folds its bands.", "In our tests on oxides, the gap in r²SCAN with a U missed measured ones by 0.5 eV on average, and was about as often too wide as too narrow.", "r²SCAN+U can choose the wrong magnetic order, or give one to a crystal that really has none."], "caution": "Some of these results are doubtful; see the notes after them.", "structure": {"cell": {"a": 4.821, "b": 10.015, "c": 6.053, "beta": 90.38}, "sites": [["Li", "2a", 0.2466, 0, 0.2123], ["Mn", "2a", 0.211, 0.7101, 0.0045], ["Mn", "2a", 0.3084, 0.2761, 0.4955], ["P", "2a", 0.1621, 0.5892, 0.502], ["P", "2a", 0.3284, 0.3948, 0.9958], ["O", "2a", 0.0148, 0.388, 0.9818], ["O", "2a", 0.0118, 0.6461, 0.7083], ["O", "2a", 0.0257, 0.6642, 0.3092], ["O", "2a", 0.0968, 0.4383, 0.4936], ["O", "2a", 0.4399, 0.537, 1.0007], ["O", "2a", 0.4498, 0.3117, 0.191], ["O", "2a", 0.474, 0.3269, 0.7915], ["O", "2a", 0.4781, 0.6099, 0.5147]], "relaxed_in": "r²SCAN+U (U = 1.7 eV on Mn)", "before_relaxation": {"source": "a calculated one from the Materials Project", "space_group": "P2_1", "cell": {"a": 4.874, "b": 10.178, "c": 6.15, "beta": 90.17}, "sites": [["Li", "2a", 0.2495, 0, 0.2409], ["Mn", "2a", 0.2091, 0.7162, 0.0049], ["Mn", "2a", 0.2949, 0.2812, 0.497], ["P", "2a", 0.1701, 0.5961, 0.5066], ["P", "2a", 0.329, 0.4009, 0.9973], ["O", "2a", 0.015, 0.3896, 0.9827], ["O", "2a", 0.0202, 0.6572, 0.7103], ["O", "2a", 0.0417, 0.6735, 0.3137], ["O", "2a", 0.0824, 0.4497, 0.5022], ["O", "2a", 0.4263, 0.5453, 0.9996], ["O", "2a", 0.4543, 0.3229, 0.1919], ["O", "2a", 0.478, 0.336, 0.7949], ["O", "2a", 0.485, 0.6099, 0.5194]]}}, "values": {"formation_energy_eV_per_atom": -2.429, "energy_above_hull_meV_per_atom": 15, "band_gap_eV": 0.17, "gap_is_direct": false, "least_direct_gap_eV": 0.31, "density_g_per_cm3": 3.49, "volume_Å3_per_atom": 11.24, "magnetic_order": "antiferromagnetic", "kind_of_order_is_decided_in_this_method": true, "net_moment_μB_per_formula_unit": 0.0, "dimensions_of_bonding": 3, "is_polar": true, "nearest_neighbours_Å": {"P–O": 1.52, "Mn–O": 1.92, "Li–O": 1.98}, "neighbours": {"Li": "6 O at 1.98 to 2.52 Å [LiO₆ octahedron, uneven bonds, angles 66 to 119°]", "Mn1": "6 O at 2.05 to 2.27 Å [MnO₆ octahedron, uneven bonds, angles 65 to 119°]", "Mn2": "6 O (4 at 1.92 to 2.02 and 2 at 2.30 to 2.36 Å)", "P1 and P2": "4 O at 1.52 to 1.58 Å", "O1 and O5": "1 P at 1.52 Å, 1 Li at 2.03 to 2.05 Å and 1 Mn at 2.05 to 2.09 Å", "O2": "1 P at 1.56 Å, 1 Li at 1.98 Å and 2 Mn at 2.13 and 2.36 Å", "O3": "1 P at 1.53 Å and 2 Mn at 2.11 and 2.30 Å", "O4 and O8": "1 P at 1.54 Å, 1 Mn at 1.92 to 1.96 Å (P–O–Mn 129 to 136°) and 1 Li at 2.38 to 2.52 Å", "O6": "1 P at 1.56 Å and 2 Mn at 2.00 and 2.27 Å", "O7": "1 P at 1.58 Å, 2 Mn at 2.02 and 2.27 Å and 1 Li at 2.20 Å"}, "shortest_distances_of_other_pairs_Å": {"Li–P": 2.63, "Li–Mn": 3.17, "Mn–Mn": 3.86}, "lowest_mixture_of_other_formulas": [{"formula": "LiMnPO4", "space_group": "Pnma", "share_of_atoms": 0.538, "formation_energy_eV_per_atom": -2.533, "structure_is_from": "the Materials Project"}, {"formula": "MnPO4", "space_group": "P2_1/c", "share_of_atoms": 0.462, "formation_energy_eV_per_atom": -2.34, "structure_is_by_analogy": true}], "energy_above_that_mixture_meV_per_atom": 15}, "notes_on_the_results": {"notes": ["DFT reaches this structure both by itself and after a learned potential has taken the relaxation's first steps. No distortion of lower symmetry was looked for, except any that an order of spins or orbitals brings, so the crystal may be unstable against one.", "Through its 6 O, Li shares edges with 2 Mn and 2 P, and corners with 4 Mn and 2 P. Through its 6 O, each Mn shares edges with 1 Li and 1 P, and corners with 2 Li, 4 Mn (Mn–O–Mn 124 to 131°) and 4 P. Through its 4 O, each P shares edges with 1 Li and 1 Mn, and corners with 1 Li and 4 Mn.", "Another structure of this formula, one from the Materials Project in space group C2, lies 15 meV per atom above the crystal.", "Occupations of the d shells' natural orbitals, out of 1 for each spin, with U = 1.7 eV on Mn: Mn1, majority 1.00 × 2, 0.99, 0.98, 0.91 and minority 0.11, 0.07, 0.03 × 2, 0.02; Mn2, majority 1.00, 0.99 × 3, 0.55 and minority 0.19, 0.10, 0.06 × 2, 0.05.", "The electrons with a U may settle in several states, and this is the lowest that a search found in this cell."]}, "run_times": {"relaxation_and_ground_state": ["The learned potential PET-OMat, first guess at the structure, which DFT may not use (26 atoms): 10 s on 4 vCPUs (Intel Xeon).", "r²SCAN+U single point, 29 runs (spin-polarised): from 16 s (52 atoms, 12 k-points, light settings) to 2.7 min (52 atoms, 144 k-points) on 16 vCPUs, summing to 20 min.", "r²SCAN+U search for the lowest filling of the orbitals, 3 runs (spin-polarised, light settings): from 49 s (26 atoms, 8 k-points) to 1.7 min (52 atoms, 6 k-points) on 4 vCPUs (Intel Xeon), summing to 3.5 min.", "r²SCAN+U relaxation, 4 runs (spin-polarised): from 50 s (26 atoms, 48 k-points, 6 steps) to 2.6 min (52 atoms, 45 k-points, 8 steps) on 16 vCPUs, summing to 6.6 min.", "r²SCAN+U single point with band energies, 2 runs (52 atoms, 144 k-points, spin-polarised): 3.4 min (bands at 28 k-points) and 4.0 min (bands at 68 k-points) on 16 vCPUs (Intel Xeon).", "Together these used 9.4 vCPU-hours."]}}